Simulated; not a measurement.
{"formula": "C30H24CoN4O14", "space_group": "P-1", "property": "orbital make-up of the electronic states", "method": {"name": "r²SCAN+rVV10, with Löwdin's projections of the states", "program": "our DFT code", "known_error": "In our tests on 61 crystals, our DFT code and VASP agreed within 0.05 eV on a centre and 1 point on a share nine times in ten, but another choice of orbitals often changes a share by 10 to 60% of itself, and typically moves a centre by 0.1 eV, or by 0.3 for an early metal's d and 0.7 for a metal's p."}, "notes": ["Our DFT code projects the states on free atoms' orbitals, made orthogonal by Löwdin's method, and our own script averages over energy, so counts and shares are approximate.", "A shell's centre is the mean energy of the middle 80% of its filled states, over all its element's atoms, and its marks are the means around their 10% and 90% points. Its count includes its share of the bonds, so a formally empty shell has one too.", "Energies are from the valence-band top, and states are counted down to −12 eV. A shell may have gaps between its marks, so its centre is a mean and needn't be a level. Weight in a distant band can pull a mark far out, and the centre too.", "The shares of the highest filled and the lowest empty state are means over any states that are degenerate with them. Those within 0.3 eV can differ, since a flatter band nearby can outweigh that state.", "The rest of the states lies in shells that aren't named, such as most elements' outer s, or in no orbital, as between the atoms. Most metals' empty p shells aren't projected on, so their neighbours' counts and shares take in part of that weight.", "The remaining notes are on the crystal's structure and ground state.", "Without a U, the gap in r²SCAN+rVV10 of a compound with moments on an open d shell can be several times too narrow.", "r²SCAN+rVV10 can choose the wrong magnetic order, or give one to a crystal that really has none."], "caution": "Some of these results are doubtful; see the notes after them.", "structure": {"cell": {"a": 7.36, "b": 9.43, "c": 10.712, "alpha": 112.15, "beta": 92.29, "gamma": 99.98}, "sites": [["N", "2i", 0.2284, 0.9768, 0.2155], ["N", "2i", 0.3347, 0.5254, 0.1337], ["H", "2i", 0.0514, 0.2701, 0.5439], ["H", "2i", 0.063, 0.8458, 0.2989], ["H", "2i", 0.1547, 0.4527, 0.8982], ["H", "2i", 0.215, 0.0064, 0.5355], ["H", "2i", 0.2283, 0.0655, 0.8624], ["H", "2i", 0.2399, 0.2316, 0.981], ["H", "2i", 0.2365, 0.365, 0.2149], ["H", "2i", 0.3847, 0.5379, 0.4473], ["H", "2i", 0.4085, 0.109, 0.1391], ["H", "2i", 0.4117, 0.1142, 0.7115], ["H", "2i", 0.4286, 0.6958, 0.0615], ["H", "2i", 0.4245, 0.7187, 0.6364], ["Co", "1a", 0, 0, 0], ["C", "2i", 0.0273, 0.3709, 0.525], ["C", "2i", 0.0447, 0.6498, 0.6041], ["C", "2i", 0.0743, 0.8087, 0.7181], ["C", "2i", 0.0735, 0.5193, 0.6287], ["C", "2i", 0.1656, 0.5402, 0.7631], ["C", "2i", 0.1756, 0.9458, 0.3239], ["C", "2i", 0.2624, 0.0371, 0.4525], ["C", "2i", 0.3197, 0.4806, 0.2393], ["C", "2i", 0.3729, 0.0952, 0.2314], ["C", "2i", 0.4021, 0.58, 0.3666], ["C", "2i", 0.4065, 0.1655, 0.4739], ["C", "2i", 0.4288, 0.6697, 0.1516], ["C", "2i", 0.4608, 0.1899, 0.3585], ["C", "2i", 0.4851, 0.2288, 0.722], ["C", "2i", 0.4957, 0.2709, 0.6097], ["O", "2i", 0.0045, 0.1889, 0.1785], ["O", "2i", 0.0823, 0.4379, 0.8101], ["O", "2i", 0.1385, 0.8908, 0.0953], ["O", "2i", 0.1657, 0.9239, 0.7014], ["O", "2i", 0.2459, 0.1218, 0.9621], ["O", "2i", 0.2586, 0.4254, 0.0131], ["O", "2i", 0.306, 0.6383, 0.8185]], "relaxed_in": "r²SCAN+rVV10", "starting_structure": "a measured one from the Crystallography Open Database"}, "values": {"filled_shells": {"N 2p": {"electrons_per_atom": 2.1, "centre_eV": -7.84, "lower_mark_eV": -9.6, "upper_mark_eV": -3.9}, "H 1s": {"electrons_per_atom": 0.6, "centre_eV": -7.62, "lower_mark_eV": -10.4, "upper_mark_eV": -5.2}, "Co 3d": {"electrons_per_atom": 7.2, "centre_eV": -1.78, "lower_mark_eV": -4.9, "upper_mark_eV": 0.0}, "C 2p": {"electrons_per_atom": 2.5, "centre_eV": -6.38, "lower_mark_eV": -10.0, "upper_mark_eV": -2.8}, "O 2p": {"electrons_per_atom": 4.6, "centre_eV": -4.83, "lower_mark_eV": -8.9, "upper_mark_eV": -2.1}}, "shares_within_0.3_eV_of_the_valence_band_top_percent": {"Co 3d": 90, "O 2p": 6, "C 2p": 2, "the rest": 1}, "shares_within_0.3_eV_of_the_conduction_band_bottom_percent": {"C 2p": 58, "N 2p": 23, "O 2p": 12, "Co 3d": 3, "the rest": 3}, "shares_of_the_highest_filled_state_percent": {"Co 3d": 89, "O 2p": 8, "C 2p": 2, "the rest": 1}, "shares_of_the_lowest_empty_state_percent": {"C 2p": 59, "N 2p": 23, "O 2p": 10, "Co 3d": 4, "the rest": 4}, "other_spins_edge_below_the_valence_band_top_eV": 0.44, "other_spins_edge_above_the_conduction_band_bottom_eV": 0.1, "top_and_bottom_have_opposite_spins": false}, "ground_state": {"method": "r²SCAN+rVV10", "program": "our DFT code", "energy_above_hull_meV_per_atom": 290, "magnetic_order": "ferromagnetic", "kind_of_order_is_decided_in_this_method": false}, "notes_on_the_results": {"notes": ["What a shell has below the lowest energy that is counted, as in the 2s bands of N, O and F, is left out, so its count can be short. That limit may run through a band here, so the marks and centres of H 1s may depend on it.", "The remaining notes are on the crystal's structure and ground state.", "The magnetic order is undecided, since the lowest states are too close to rank with confidence. The spins lie 7.4 Å or more apart and hardly couple, so they would be paramagnetic at all but the lowest temperatures."]}, "run_times": {"this_property": ["Our DFT code, r²SCAN+rVV10 single point with density of states (73 atoms, 48 k-points, 336-point k-mesh for the density of states, spin-polarised): 8.6 min on 16 vCPUs (AMD EPYC)."]}}